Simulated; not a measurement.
{"formula": "Hf5Zr3", "space_group": "Pmm2", "property": "orbital make-up of the electronic states", "method": {"name": "r²SCAN, with Löwdin's projections of the states", "program": "our DFT code", "known_error": "In our tests on 61 crystals, our DFT code and VASP agreed within 0.05 eV on a centre and 1 point on a share nine times in ten, but another choice of orbitals often changes a share by 10 to 60% of itself, and typically moves a centre by 0.1 eV, or by 0.3 for an early metal's d and 0.7 for a metal's p."}, "notes": ["Our DFT code projects the states on free atoms' orbitals, made orthogonal by Löwdin's method, and our own script averages over energy, so counts and shares are approximate.", "A shell's centre is the mean energy of the middle 80% of its filled states, over all its element's atoms, and its marks are the means around their 10% and 90% points. Its count includes its share of the bonds, so a formally empty shell has one too.", "Energies are from the Fermi level, and states are counted down to −17 eV. A shell may have gaps between its marks, so its centre is a mean and needn't be a level. Weight in a distant band can pull a mark far out, and the centre too.", "Densities of states are of both spins, and are converged to about 5%, except beside narrow peaks and in dips. Those at the Fermi level are averaged over about 0.1 eV, so beside a steep edge they take in its tail.", "The rest of the states lies in shells that aren't named, such as most elements' outer s, or in no orbital, as between the atoms. Most metals' empty p shells aren't projected on, so their neighbours' counts and shares take in part of that weight.", "These states are calculated without spin–orbit coupling, which would split Hf 5d."], "structure": {"cell": {"a": 3.215, "b": 5.073, "c": 11.165}, "sites": [["Hf", "1a", 0, 0, 0], ["Hf", "1a", 0, 0, 0.4934], ["Hf", "1b", 0, 0.5, 0.1656], ["Hf", "1c", 0.5, 0, 0.2463], ["Hf", "1d", 0.5, 0.5, 0.4111], ["Zr", "1b", 0, 0.5, 0.6602], ["Zr", "1c", 0.5, 0, 0.7473], ["Zr", "1d", 0.5, 0.5, 0.9161]], "relaxed_in": "r²SCAN", "starting_structure": "a calculated one from the Alexandria database"}, "values": {"filled_shells": {"Hf 5d": {"electrons_per_atom": 3.0, "centre_eV": -1.74, "lower_mark_eV": -3.4, "upper_mark_eV": -0.5}, "Zr 4d": {"electrons_per_atom": 3.1, "centre_eV": -1.63, "lower_mark_eV": -3.1, "upper_mark_eV": -0.5}}, "states_at_the_fermi_level_per_eV_per_atom": 0.68, "mean_states_per_eV_per_atom_in_ranges_from_the_fermi_level": {"−1.5 to 0 eV": 1.07, "−0.3 to 0 eV": 0.61, "0 to 0.3 eV": 1.04, "0 to 1.5 eV": 1.47}, "shares_at_the_fermi_level_percent": {"Hf 5d": 50, "Zr 4d": 38, "the rest": 12}, "states_at_the_fermi_level_per_eV_per_atom_of_its_element": {"Hf 5d": 0.55, "Zr 4d": 0.69}}, "ground_state": {"method": "r²SCAN", "program": "our DFT code", "energy_above_hull_meV_per_atom": 23, "magnetic_order": "none"}, "notes_on_the_results": {"notes": ["Within 1.5 eV of the Fermi level the density of states, per eV and atom and averaged over about 0.1 eV, is highest (1.67) at +1.00 eV. Within 1.5 eV of the Fermi level it is lowest (0.54) at −0.45 eV."]}, "run_times": {"this_property": ["Our DFT code, r²SCAN single point with density of states (8 atoms, 308 k-points, 1,560-point k-mesh for the density of states): 1.8 min on 16 vCPUs (Intel Xeon)."]}}